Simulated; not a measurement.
{"material": "amorphous Zn₀.₉Hf₀.₁O₁.₁ on Ge", "family": "amorphous insulators on silicon, germanium and other cubic channels", "design": {"channel": "Ge", "host": "Zn", "guest": "Hf", "share": 0.1, "nitrogen": 0}, "what": "one periodic stack of amorphous Zn₀.₉Hf₀.₁O₁.₁ and Ge(001), with two interfaces", "formula": "Hf8Zn70Ge88O102", "method": "A stack is periodic, with two abrupt interfaces on Ge(001), and has no native oxide, interlayer, hydrogen or fixed charge. The insulator has just enough extra anions to take the electrons of the faces' cut bonds. The insulator was melted and quenched between the faces by the learned potential PET-MAD, with every mass set to 25 u, under restraints that keep the channel whole, its back bonds free of anions, the anions apart and the film unpolarised. Then r²SCAN relaxed it for up to about eight steps at one k-point, with the channel's inner planes held, and lined up the two sides by the potentials at their atoms. The insulator's edges are medians over 6 cells of the glass alone, which PET-MAD quenched and r²SCAN relaxed. They are from PBE0 with 1/ε∞ of exact exchange, in one snapshot of PET-MAD's zero-point and 300 K vibrations. The channel's edges are HSE06's at r²SCAN's lattice, with the valence edge raised as spin–orbit coupling raises r²SCAN's. The code is our DFT code, but for the channel's lattice and spin–orbit shift and the glass's ε∞, which are VASP's.", "check_against_measurements": {"summary": "This method failed its check, against internal photoemission from one group on 12 channels and photoemission from seven groups on silicon. Between channels, a change in the insulator's conduction edge over the channel's valence edge was 0.68 eV off (root mean square), where 0.5 was allowed and predicting no change gives 0.70. A change of insulator was 0.69 eV off for electrons, against 0.64, and 0.87 for holes, against 0.92. Without silica, both were about twice as far off as predicting no change. Against internal photoemission, the conduction edges of insulators other than silica lay 0.5 eV too low on silicon, on average, and 0.5 eV too high on germanium. Barriers for holes were 0.7 eV too high on average, and Al₂O₃'s and HfO₂'s on silicon 0.9 to 2.3 eV too high. Nine of the alloy channels weren't compared, SiGe among them. The channel's gap, which the barrier for electrons subtracts, is unchecked, as are the density, the permittivity and the bonds.", "properties": {}}, "caveats": ["The potential feels no long-range field, and it sets where the ions near the interface end up, and so the interface's dipole. Melting eight pairs again in r²SCAN moved their mean barriers by up to 0.7 eV, and the standard errors leave that out.", "A stack has a gap if r²SCAN gives it over 0.3 eV at its one k-point. The others are averaged in, and the mean is unsound if they are the majority.", "By our own rule, a cell is partly crystallised if its cations' strongest Bragg peak is over half a perfect crystal's. Glassy ones have 0.15 to 0.4 of it, and some lie between.", "The hybrid's gaps of these glasses can miss those of real films by about 2 eV either way. Silica's is 9.9 eV against a measured 8.9 (Afanas'ev and Stesmans, 2000)."], "this_stack": {"electron_barrier_ev": 0.574, "hole_barrier_ev": 2.187, "r2scan_gap_at_one_k_point_ev": 0.7}, "mean_of_all_stacks": {"electron_barrier_ev": 0.421, "hole_barrier_ev": 2.34, "percent_with_a_gap": 80.0}, "partly_crystallised": false, "strongest_bragg_peak_of_the_cations": 0.203, "mean_atom_of_the_channel_faces": {"bonds_to_insulator_anions": 2.062, "bonds_to_insulator_cations": 0.0, "bonds_along_the_face": 0.0, "share_with_under_four_bonds": 0.0}, "largest_force_left_ev_angstrom": 0.067, "quench_ps": 15.3, "structure_from_learned_potential": {"lattice_angstrom": [[11.361, 0.0, 0.0], [0.0, 11.361, 0.0], [0.0, 0.0, 33.793]], "sites_fractional": [["Ge", 0.9941, 0.9854, 0.4215], ["Ge", 0.2776, 0.2568, 0.4353], ["Ge", 0.0066, 0.5225, 0.4163], ["Ge", 0.2314, 0.7203, 0.4192], ["Ge", 0.5183, 0.0172, 0.4179], ["Ge", 0.7337, 0.2208, 0.4205], ["Ge", 0.4839, 0.476, 0.4262], ["Ge", 0.7803, 0.7747, 0.4257], ["Ge", 0.1346, 0.37, 0.3831], ["Ge", 0.3726, 0.1319, 0.3803], ["Ge", 0.1319, 0.8745, 0.3796], ["Ge", 0.375, 0.6101, 0.3797], ["Ge", 0.625, 0.3721, 0.3816], ["Ge", 0.8792, 0.1207, 0.3783], ["Ge", 0.6312, 0.8718, 0.381], ["Ge", 0.8713, 0.6358, 0.3771], ["Ge", 0.0035, 0.2539, 0.3385], ["Ge", 0.2519, 0.0037, 0.3377], ["Ge", 0.0023, 0.7548, 0.3362], ["Ge", 0.2458, 0.4948, 0.3365], ["Ge", 0.5004, 0.2517, 0.3373], ["Ge", 0.7507, 0.9974, 0.3367], ["Ge", 0.5004, 0.7466, 0.3395], ["Ge", 0.7474, 0.5007, 0.3382], ["Ge", 0.125, 0.125, 0.2942], ["Ge", 0.375, 0.375, 0.2942], ["Ge", 0.125, 0.625, 0.2942], ["Ge", 0.375, 0.875, 0.2942], ["Ge", 0.625, 0.125, 0.2942], ["Ge", 0.875, 0.375, 0.2942], ["Ge", 0.625, 0.625, 0.2942], ["Ge", 0.875, 0.875, 0.2942], ["Ge", 0.0, 0.0, 0.2521], ["Ge", 0.25, 0.25, 0.2521], ["Ge", 0.0, 0.5, 0.2521], ["Ge", 0.25, 0.75, 0.2521], ["Ge", 0.5, 0.0, 0.2521], ["Ge", 0.75, 0.25, 0.2521], ["Ge", 0.5, 0.5, 0.2521], ["Ge", 0.75, 0.75, 0.2521], ["Ge", 0.125, 0.375, 0.2101], ["Ge", 0.375, 0.125, 0.2101], ["Ge", 0.125, 0.875, 0.2101], ["Ge", 0.375, 0.625, 0.2101], ["Ge", 0.625, 0.375, 0.2101], ["Ge", 0.875, 0.125, 0.2101], ["Ge", 0.625, 0.875, 0.2101], ["Ge", 0.875, 0.625, 0.2101], ["Ge", 0.0, 0.25, 0.1681], ["Ge", 0.25, 0.0, 0.1681], ["Ge", 0.0, 0.75, 0.1681], ["Ge", 0.25, 0.5, 0.1681], ["Ge", 0.5, 0.25, 0.1681], ["Ge", 0.75, 0.0, 0.1681], ["Ge", 0.5, 0.75, 0.1681], ["Ge", 0.75, 0.5, 0.1681], ["Ge", 0.125, 0.125, 0.1261], ["Ge", 0.375, 0.375, 0.1261], ["Ge", 0.125, 0.625, 0.1261], ["Ge", 0.375, 0.875, 0.1261], ["Ge", 0.625, 0.125, 0.1261], ["Ge", 0.875, 0.375, 0.1261], ["Ge", 0.625, 0.625, 0.1261], ["Ge", 0.875, 0.875, 0.1261], ["Ge", 0.0003, 0.0025, 0.0849], ["Ge", 0.2532, 0.2482, 0.0814], ["Ge", 0.9981, 0.5012, 0.0823], ["Ge", 0.2487, 0.754, 0.082], ["Ge", 0.4953, 0.0066, 0.0818], ["Ge", 0.7457, 0.2574, 0.0821], ["Ge", 0.4953, 0.5042, 0.0841], ["Ge", 0.7526, 0.7498, 0.0852], ["Ge", 0.1284, 0.3796, 0.0413], ["Ge", 0.3753, 0.1277, 0.0334], ["Ge", 0.129, 0.8893, 0.0409], ["Ge", 0.3746, 0.6287, 0.0406], ["Ge", 0.6201, 0.3895, 0.0399], ["Ge", 0.8799, 0.1312, 0.0441], ["Ge", 0.6329, 0.8819, 0.0461], ["Ge", 0.8759, 0.633, 0.0407], ["Ge", 0.0174, 0.2374, 0.0015], ["Ge", 0.2237, 0.0211, 0.9895], ["Ge", 0.9873, 0.7799, 0.0022], ["Ge", 0.2593, 0.4936, 0.9976], ["Ge", 0.4802, 0.2882, 0.9951], ["Ge", 0.7706, 0.9926, 0.0041], ["Ge", 0.5139, 0.7562, 0.0059], ["Ge", 0.7261, 0.5383, 0.9982], ["O", 0.4863, 0.9592, 0.4648], ["O", 0.6297, 0.787, 0.8302], ["Zn", 0.3692, 0.3702, 0.8302], ["O", 0.6199, 0.5614, 0.7543], ["Hf", 0.3304, 0.7307, 0.7255], ["Zn", 0.9046, 0.035, 0.8429], ["Zn", 0.7488, 0.5352, 0.4732], ["O", 0.3094, 0.1389, 0.4732], ["Zn", 0.5191, 0.1771, 0.7957], ["O", 0.5709, 0.5532, 0.4607], ["O", 0.3475, 0.5499, 0.7418], ["Zn", 0.7341, 0.3987, 0.6984], ["O", 0.7208, 0.5691, 0.6791], ["Zn", 0.407, 0.8323, 0.4911], ["O", 0.4342, 0.8569, 0.9785], ["O", 0.8414, 0.3007, 0.6662], ["Zn", 0.537, 0.5939, 0.5192], ["Zn", 0.7538, 0.2397, 0.8491], ["Zn", 0.1944, 0.7024, 0.9276], ["Zn", 0.0768, 0.0325, 0.6116], ["O", 0.1524, 0.4962, 0.5118], ["Zn", 0.9525, 0.7116, 0.9079], ["O", 0.5704, 0.1573, 0.5344], ["O", 0.2756, 0.6625, 0.6704], ["Zn", 0.0497, 0.2946, 0.8329], ["Zn", 0.8985, 0.1439, 0.6853], ["Zn", 0.6788, 0.9039, 0.8677], ["O", 0.6112, 0.1331, 0.4354], ["O", 0.484, 0.5832, 0.6206], ["O", 0.5789, 0.5746, 0.8997], ["O", 0.739, 0.0473, 0.9567], ["Zn", 0.4382, 0.5976, 0.7899], ["Zn", 0.4041, 0.5783, 0.8852], ["Zn", 0.8484, 0.948, 0.9248], ["O", 0.9743, 0.0275, 0.898], ["O", 0.4005, 0.1936, 0.8409], ["Zn", 0.0065, 0.3924, 0.4948], ["Hf", 0.8929, 0.3845, 0.9133], ["Zn", 0.9769, 0.3601, 0.7086], ["O", 0.4088, 0.7665, 0.7798], ["Zn", 0.4306, 0.4565, 0.5904], ["Zn", 0.9949, 0.694, 0.5754], ["O", 0.0044, 0.9515, 0.7334], ["O", 0.272, 0.35, 0.7064], ["O", 0.4061, 0.3001, 0.6128], ["O", 0.3741, 0.1149, 0.6867], ["O", 0.1894, 0.8874, 0.6182], ["O", 0.8931, 0.358, 0.8501], ["O", 0.7308, 0.2969, 0.9024], ["O", 0.0473, 0.5054, 0.6921], ["O", 0.8456, 0.6819, 0.7412], ["Zn", 0.6206, 0.4221, 0.9204], ["Zn", 0.3142, 0.981, 0.65], ["O", 0.662, 0.3937, 0.6035], ["O", 0.882, 0.8901, 0.9851], ["Zn", 0.4339, 0.7208, 0.6455], ["O", 0.2415, 0.9571, 0.9423], ["Zn", 0.2131, 0.8927, 0.56], ["O", 0.4751, 0.0776, 0.9169], ["O", 0.944, 0.5448, 0.8999], ["O", 0.1855, 0.0941, 0.8701], ["O", 0.3587, 0.3932, 0.8895], ["Zn", 0.4423, 0.0806, 0.5045], ["Zn", 0.8882, 0.1177, 0.4933], ["O", 0.0943, 0.0283, 0.5515], ["Zn", 0.2061, 0.4076, 0.9117], ["Zn", 0.7236, 0.0617, 0.5587], ["O", 0.6062, 0.1262, 0.6302], ["O", 0.8061, 0.7935, 0.9049], ["O", 0.6518, 0.9157, 0.5754], ["O", 0.1834, 0.8961, 0.8084], ["Zn", 0.8248, 0.6959, 0.6473], ["O", 0.4375, 0.3196, 0.7723], ["O", 0.871, 0.574, 0.6119], ["O", 0.1895, 0.3745, 0.8083], ["O", 0.6886, 0.8501, 0.7546], ["O", 0.2067, 0.1261, 0.6316], ["O", 0.1075, 0.6325, 0.4384], ["O", 0.3775, 0.3774, 0.4529], ["Zn", 0.6268, 0.9369, 0.6363], ["Zn", 0.9543, 0.2774, 0.5728], ["O", 0.3557, 0.3775, 0.9828], ["O", 0.5109, 0.4899, 0.827], ["Zn", 0.0429, 0.7905, 0.8248], ["Zn", 0.1049, 0.4759, 0.5652], ["Zn", 0.6626, 0.7099, 0.9236], ["O", 0.1157, 0.1373, 0.9733], ["O", 0.2037, 0.5332, 0.9505], ["Zn", 0.5443, 0.8732, 0.7877], ["Zn", 0.3053, 0.782, 0.831], ["O", 0.2822, 0.7455, 0.4683], ["Zn", 0.4185, 0.2271, 0.899], ["Zn", 0.0028, 0.6618, 0.7203], ["O", 0.3592, 0.9492, 0.5366], ["Hf", 0.7695, 0.4909, 0.5693], ["O", 0.7531, 0.719, 0.4746], ["Zn", 0.2108, 0.2069, 0.6818], ["Zn", 0.7381, 0.2441, 0.6247], ["O", 0.7381, 0.0649, 0.8667], ["Zn", 0.4885, 0.22, 0.6644], ["O", 0.1027, 0.7823, 0.5338], ["Zn", 0.9705, 0.9085, 0.6783], ["O", 0.9127, 0.4836, 0.4572], ["Zn", 0.1547, 0.6612, 0.4988], ["O", 0.6935, 0.6394, 0.5523], ["Zn", 0.175, 0.5496, 0.8057], ["O", 0.5421, 0.2859, 0.9468], ["Zn", 0.8201, 0.2277, 0.7701], ["Zn", 0.22, 0.5126, 0.6975], ["O", 0.7789, 0.5956, 0.8211], ["Zn", 0.5205, 0.2108, 0.5849], ["O", 0.8991, 0.888, 0.8114], ["Zn", 0.7847, 0.7605, 0.8001], ["Zn", 0.0525, 0.1084, 0.7577], ["O", 0.4537, 0.8847, 0.628], ["O", 0.7005, 0.4341, 0.5164], ["O", 0.0482, 0.7309, 0.958], ["Zn", 0.2585, 0.292, 0.7616], ["Zn", 0.4372, 0.4143, 0.7216], ["O", 0.0808, 0.3502, 0.6051], ["Zn", 0.7987, 0.5359, 0.7673], ["O", 0.4967, 0.7324, 0.7012], ["O", 0.4544, 0.0223, 0.7845], ["O", 0.7645, 0.4805, 0.9519], ["O", 0.6262, 0.6592, 0.9809], ["Hf", 0.6676, 0.7086, 0.7153], ["O", 0.5811, 0.8537, 0.9115], ["Zn", 0.0795, 0.1577, 0.9122], ["Zn", 0.9769, 0.9098, 0.529], ["Hf", 0.7214, 0.803, 0.5317], ["O", 0.7908, 0.2391, 0.4692], ["Zn", 0.1303, 0.9407, 0.8936], ["O", 0.9389, 0.034, 0.644], ["Zn", 0.3, 0.4024, 0.5099], ["Zn", 0.4785, 0.8762, 0.5706], ["Zn", 0.6831, 0.2708, 0.5141], ["O", 0.1479, 0.2858, 0.4645], ["O", 0.6699, 0.2612, 0.7998], ["O", 0.8758, 0.7925, 0.5589], ["Zn", 0.2373, 0.2602, 0.5987], ["O", 0.9983, 0.2312, 0.5186], ["O", 0.1555, 0.7023, 0.7436], ["O", 0.0718, 0.3201, 0.8965], ["O", 0.8154, 0.9781, 0.5163], ["O", 0.3509, 0.7258, 0.9113], ["O", 0.3068, 0.613, 0.8354], ["O", 0.8417, 0.3853, 0.7455], ["O", 0.8903, 0.879, 0.439], ["O", 0.7983, 0.2088, 0.5705], ["O", 0.2281, 0.1222, 0.7726], ["Zn", 0.9226, 0.5323, 0.8421], ["O", 0.0555, 0.2107, 0.7105], ["Hf", 0.4186, 0.9009, 0.9185], ["O", 0.0292, 0.6237, 0.8118], ["O", 0.5304, 0.7697, 0.5245], ["Zn", 0.6257, 0.6142, 0.8448], ["Hf", 0.2938, 0.0504, 0.827], ["Zn", 0.3588, 0.0386, 0.7368], ["O", 0.0374, 0.0408, 0.4688], ["Zn", 0.5988, 0.4953, 0.647], ["O", 0.3662, 0.9188, 0.8596], ["O", 0.9885, 0.7473, 0.6673], ["O", 0.9301, 0.445, 0.5482], ["O", 0.8132, 0.1033, 0.7332], ["Zn", 0.5963, 0.4119, 0.7841], ["Zn", 0.6405, 0.1365, 0.9202], ["O", 0.2489, 0.2594, 0.5418], ["O", 0.42, 0.4873, 0.5365], ["Zn", 0.1421, 0.8739, 0.7524], ["Zn", 0.1485, 0.7347, 0.6406], ["Hf", 0.1555, 0.1498, 0.508], ["O", 0.9628, 0.163, 0.8053], ["O", 0.5626, 0.3626, 0.6872], ["O", 0.9408, 0.3017, 0.9629], ["Zn", 0.008, 0.4928, 0.6358], ["O", 0.0952, 0.7809, 0.8818], ["O", 0.1096, 0.6063, 0.6028], ["Zn", 0.8367, 0.9493, 0.7552], ["O", 0.2807, 0.901, 0.7138], ["O", 0.7144, 0.8145, 0.666]]}, "structure_after_r2scan": {"lattice_angstrom": [[11.361, 0.0, 0.0], [0.0, 11.361, 0.0], [0.0, 0.0, 33.793]], "sites_fractional": [["Ge", 0.9936, 0.9762, 0.4193], ["Ge", 0.2752, 0.2485, 0.4327], ["Ge", 0.008, 0.5145, 0.4145], ["Ge", 0.2314, 0.7129, 0.4178], ["Ge", 0.519, 0.0081, 0.4159], ["Ge", 0.7344, 0.2125, 0.4196], ["Ge", 0.4838, 0.4677, 0.4245], ["Ge", 0.7808, 0.7655, 0.4232], ["Ge", 0.1374, 0.3654, 0.3822], ["Ge", 0.3725, 0.1236, 0.38], ["Ge", 0.1335, 0.8689, 0.3788], ["Ge", 0.3757, 0.6051, 0.3789], ["Ge", 0.6266, 0.3657, 0.3813], ["Ge", 0.881, 0.1162, 0.3777], ["Ge", 0.6331, 0.8659, 0.3797], ["Ge", 0.8734, 0.6282, 0.3758], ["Ge", 0.0033, 0.253, 0.3376], ["Ge", 0.2504, 0.0008, 0.3365], ["Ge", 0.0014, 0.7526, 0.3354], ["Ge", 0.2441, 0.4932, 0.3355], ["Ge", 0.4987, 0.2477, 0.3369], ["Ge", 0.7505, 0.9958, 0.336], ["Ge", 0.4989, 0.7445, 0.3383], ["Ge", 0.7455, 0.4976, 0.3371], ["Ge", 0.125, 0.125, 0.2942], ["Ge", 0.375, 0.375, 0.2942], ["Ge", 0.125, 0.625, 0.2942], ["Ge", 0.375, 0.875, 0.2942], ["Ge", 0.625, 0.125, 0.2942], ["Ge", 0.875, 0.375, 0.2942], ["Ge", 0.625, 0.625, 0.2942], ["Ge", 0.875, 0.875, 0.2942], ["Ge", 0.0, 0.0, 0.2521], ["Ge", 0.25, 0.25, 0.2521], ["Ge", 0.0, 0.5, 0.2521], ["Ge", 0.25, 0.75, 0.2521], ["Ge", 0.5, 0.0, 0.2521], ["Ge", 0.75, 0.25, 0.2521], ["Ge", 0.5, 0.5, 0.2521], ["Ge", 0.75, 0.75, 0.2521], ["Ge", 0.125, 0.375, 0.2101], ["Ge", 0.375, 0.125, 0.2101], ["Ge", 0.125, 0.875, 0.2101], ["Ge", 0.375, 0.625, 0.2101], ["Ge", 0.625, 0.375, 0.2101], ["Ge", 0.875, 0.125, 0.2101], ["Ge", 0.625, 0.875, 0.2101], ["Ge", 0.875, 0.625, 0.2101], ["Ge", 0.0, 0.25, 0.1681], ["Ge", 0.25, 0.0, 0.1681], ["Ge", 0.0, 0.75, 0.1681], ["Ge", 0.25, 0.5, 0.1681], ["Ge", 0.5, 0.25, 0.1681], ["Ge", 0.75, 0.0, 0.1681], ["Ge", 0.5, 0.75, 0.1681], ["Ge", 0.75, 0.5, 0.1681], ["Ge", 0.125, 0.125, 0.1261], ["Ge", 0.375, 0.375, 0.1261], ["Ge", 0.125, 0.625, 0.1261], ["Ge", 0.375, 0.875, 0.1261], ["Ge", 0.625, 0.125, 0.1261], ["Ge", 0.875, 0.375, 0.1261], ["Ge", 0.625, 0.625, 0.1261], ["Ge", 0.875, 0.875, 0.1261], ["Ge", 0.0001, 0.0013, 0.0852], ["Ge", 0.2525, 0.2473, 0.0816], ["Ge", 0.9968, 0.5004, 0.0827], ["Ge", 0.2487, 0.7529, 0.0825], ["Ge", 0.4957, 0.0045, 0.0821], ["Ge", 0.7465, 0.2556, 0.0828], ["Ge", 0.4947, 0.5034, 0.0846], ["Ge", 0.7527, 0.7487, 0.0854], ["Ge", 0.1236, 0.3753, 0.0413], ["Ge", 0.3721, 0.1223, 0.0335], ["Ge", 0.1253, 0.884, 0.0409], ["Ge", 0.3708, 0.6245, 0.0405], ["Ge", 0.6186, 0.3863, 0.0408], ["Ge", 0.8762, 0.1261, 0.0439], ["Ge", 0.6302, 0.8772, 0.0457], ["Ge", 0.8724, 0.6285, 0.0401], ["Ge", 0.0141, 0.2313, 0.0016], ["Ge", 0.219, 0.0151, 0.9901], ["Ge", 0.9832, 0.7753, 0.0023], ["Ge", 0.2551, 0.4871, 0.9978], ["Ge", 0.4747, 0.2855, 0.9979], ["Ge", 0.769, 0.9852, 0.0038], ["Ge", 0.5114, 0.7494, 0.0062], ["Ge", 0.7215, 0.5327, 0.9981], ["O", 0.4891, 0.9493, 0.4629], ["O", 0.6247, 0.7706, 0.83], ["Zn", 0.3663, 0.3532, 0.83], ["O", 0.6204, 0.5395, 0.7524], ["Hf", 0.3287, 0.714, 0.7243], ["Zn", 0.9042, 0.0166, 0.841], ["Zn", 0.7493, 0.525, 0.4715], ["O", 0.3092, 0.1308, 0.4714], ["Zn", 0.5155, 0.1597, 0.7952], ["O", 0.5701, 0.543, 0.4595], ["O", 0.3472, 0.5326, 0.7404], ["Zn", 0.7312, 0.3798, 0.6984], ["O", 0.7224, 0.5508, 0.6782], ["Zn", 0.4084, 0.8228, 0.4895], ["O", 0.4311, 0.849, 0.9785], ["O", 0.8376, 0.2817, 0.6655], ["Zn", 0.5373, 0.5814, 0.5182], ["Zn", 0.7466, 0.2191, 0.8502], ["Zn", 0.1869, 0.6914, 0.9275], ["Zn", 0.0765, 0.0164, 0.6106], ["O", 0.1539, 0.4835, 0.5095], ["Zn", 0.9454, 0.7, 0.9083], ["O", 0.5706, 0.142, 0.5328], ["O", 0.2753, 0.6441, 0.6696], ["Zn", 0.0446, 0.2758, 0.8333], ["Zn", 0.8957, 0.1252, 0.6843], ["Zn", 0.671, 0.8917, 0.8665], ["O", 0.6068, 0.1295, 0.4317], ["O", 0.483, 0.5649, 0.6188], ["O", 0.5716, 0.562, 0.8995], ["O", 0.7336, 0.0382, 0.9563], ["Zn", 0.4264, 0.5781, 0.7902], ["Zn", 0.3981, 0.5676, 0.8865], ["Zn", 0.8388, 0.9405, 0.9226], ["O", 0.9714, 0.0142, 0.8975], ["O", 0.395, 0.1773, 0.8398], ["Zn", 0.0065, 0.3798, 0.4926], ["Hf", 0.886, 0.372, 0.9129], ["Zn", 0.9739, 0.3423, 0.7074], ["O", 0.4042, 0.7479, 0.7795], ["Zn", 0.4372, 0.434, 0.5887], ["Zn", 0.9935, 0.6777, 0.5743], ["O", 0.0013, 0.9344, 0.7317], ["O", 0.269, 0.3326, 0.7057], ["O", 0.4064, 0.2792, 0.6111], ["O", 0.3734, 0.0969, 0.6859], ["O", 0.1885, 0.8711, 0.6169], ["O", 0.8867, 0.3408, 0.8506], ["O", 0.722, 0.2831, 0.9029], ["O", 0.0446, 0.4873, 0.6906], ["O", 0.8442, 0.6637, 0.7404], ["Zn", 0.614, 0.4114, 0.9214], ["Zn", 0.3126, 0.9628, 0.6494], ["O", 0.6634, 0.3826, 0.6019], ["O", 0.8787, 0.8842, 0.9843], ["Zn", 0.4324, 0.7018, 0.6441], ["O", 0.2369, 0.9507, 0.9428], ["Zn", 0.2138, 0.8787, 0.5587], ["O", 0.4673, 0.0695, 0.9181], ["O", 0.9368, 0.5324, 0.9002], ["O", 0.1809, 0.0812, 0.8694], ["O", 0.3517, 0.3757, 0.8895], ["Zn", 0.4425, 0.0707, 0.5022], ["Zn", 0.8899, 0.1025, 0.4912], ["O", 0.095, 0.0147, 0.5499], ["Zn", 0.2, 0.3946, 0.9124], ["Zn", 0.7256, 0.046, 0.5578], ["O", 0.6059, 0.1095, 0.6288], ["O", 0.7996, 0.782, 0.9047], ["O", 0.6523, 0.9012, 0.5745], ["O", 0.1795, 0.8795, 0.8069], ["Zn", 0.8252, 0.6761, 0.6471], ["O", 0.4349, 0.3024, 0.7714], ["O", 0.8735, 0.5613, 0.6095], ["O", 0.1861, 0.3561, 0.8086], ["O", 0.6859, 0.8306, 0.7542], ["O", 0.2057, 0.1101, 0.6306], ["O", 0.1069, 0.6262, 0.4365], ["O", 0.3742, 0.3706, 0.4499], ["Zn", 0.6261, 0.9145, 0.6352], ["Zn", 0.9543, 0.265, 0.5704], ["O", 0.3513, 0.3716, 0.9831], ["O", 0.506, 0.4734, 0.826], ["Zn", 0.0406, 0.7737, 0.8243], ["Zn", 0.1078, 0.4603, 0.5631], ["Zn", 0.6557, 0.6998, 0.9229], ["O", 0.113, 0.1312, 0.9736], ["O", 0.1989, 0.5227, 0.9502], ["Zn", 0.5404, 0.8551, 0.7868], ["Zn", 0.3022, 0.7676, 0.8302], ["O", 0.2827, 0.7363, 0.4668], ["Zn", 0.4034, 0.2103, 0.8978], ["Zn", 0.0007, 0.6449, 0.7192], ["O", 0.3598, 0.9369, 0.5352], ["Hf", 0.7707, 0.4783, 0.5674], ["O", 0.7525, 0.7098, 0.4721], ["Zn", 0.2091, 0.1892, 0.6811], ["Zn", 0.735, 0.2316, 0.6229], ["O", 0.742, 0.0452, 0.8635], ["Zn", 0.4883, 0.2016, 0.6635], ["O", 0.103, 0.7683, 0.5326], ["Zn", 0.9685, 0.8907, 0.6766], ["O", 0.9139, 0.4733, 0.455], ["Zn", 0.1553, 0.6489, 0.4971], ["O", 0.6952, 0.6263, 0.5499], ["Zn", 0.1686, 0.5281, 0.8098], ["O", 0.5402, 0.2785, 0.9505], ["Zn", 0.8166, 0.2091, 0.7702], ["Zn", 0.2166, 0.4957, 0.6978], ["O", 0.7726, 0.5783, 0.8202], ["Zn", 0.5169, 0.184, 0.5837], ["O", 0.8977, 0.8691, 0.8097], ["Zn", 0.7804, 0.7439, 0.8002], ["Zn", 0.0495, 0.0909, 0.7564], ["O", 0.4526, 0.8666, 0.6265], ["O", 0.7031, 0.4216, 0.5143], ["O", 0.0423, 0.7225, 0.9582], ["Zn", 0.2556, 0.2757, 0.7611], ["Zn", 0.4351, 0.3957, 0.7204], ["O", 0.08, 0.3359, 0.6034], ["Zn", 0.7981, 0.5178, 0.7666], ["O", 0.4954, 0.7146, 0.7], ["O", 0.4505, 0.0046, 0.7841], ["O", 0.7582, 0.4709, 0.9521], ["O", 0.6218, 0.6525, 0.9805], ["Hf", 0.6659, 0.6889, 0.7149], ["O", 0.5744, 0.8441, 0.9107], ["Zn", 0.0752, 0.1447, 0.9125], ["Zn", 0.9775, 0.895, 0.5285], ["Hf", 0.7217, 0.7906, 0.5299], ["O", 0.79, 0.2234, 0.4685], ["Zn", 0.125, 0.9276, 0.8939], ["O", 0.937, 0.0167, 0.6423], ["Zn", 0.3019, 0.3906, 0.508], ["Zn", 0.4788, 0.8625, 0.5691], ["Zn", 0.6878, 0.2571, 0.5151], ["O", 0.1443, 0.2717, 0.462], ["O", 0.6665, 0.2434, 0.7999], ["O", 0.8759, 0.7778, 0.5571], ["Zn", 0.2362, 0.2441, 0.5975], ["O", 0.9985, 0.2179, 0.5165], ["O", 0.1536, 0.6851, 0.7418], ["O", 0.0661, 0.3072, 0.8964], ["O", 0.8158, 0.9642, 0.5147], ["O", 0.3452, 0.7148, 0.9127], ["O", 0.3016, 0.5982, 0.8367], ["O", 0.84, 0.3665, 0.745], ["O", 0.8886, 0.8712, 0.4361], ["O", 0.7963, 0.1965, 0.5682], ["O", 0.2245, 0.1054, 0.7714], ["Zn", 0.9157, 0.5165, 0.8423], ["O", 0.0529, 0.1928, 0.7092], ["Hf", 0.4121, 0.89, 0.9187], ["O", 0.0253, 0.6062, 0.8123], ["O", 0.531, 0.7575, 0.5228], ["Zn", 0.6194, 0.598, 0.8442], ["Hf", 0.2873, 0.0345, 0.826], ["Zn", 0.356, 0.0211, 0.7361], ["O", 0.0385, 0.0288, 0.4666], ["Zn", 0.5991, 0.4814, 0.6462], ["O", 0.3593, 0.9049, 0.8597], ["O", 0.9887, 0.7297, 0.6658], ["O", 0.9314, 0.432, 0.5461], ["O", 0.8095, 0.0857, 0.7324], ["Zn", 0.5938, 0.3946, 0.7837], ["Zn", 0.6269, 0.1366, 0.927], ["O", 0.246, 0.2493, 0.5403], ["O", 0.4236, 0.4711, 0.535], ["Zn", 0.1383, 0.8558, 0.7508], ["Zn", 0.1495, 0.7173, 0.6393], ["Hf", 0.1557, 0.1375, 0.5065], ["O", 0.9611, 0.146, 0.8042], ["O", 0.5609, 0.3458, 0.6858], ["O", 0.9352, 0.29, 0.9625], ["Zn", 0.0105, 0.4784, 0.6341], ["O", 0.0895, 0.7676, 0.8818], ["O", 0.1118, 0.5906, 0.6007], ["Zn", 0.8337, 0.9308, 0.7539], ["O", 0.2783, 0.884, 0.7121], ["O", 0.7147, 0.7952, 0.6655]]}, "definitions": "The barrier for holes is the channel's valence edge less the insulator's, and that for electrons is the insulator's conduction edge less the channel's. By our own rule, the glass's valence edge passes over one filled level for every 20 anions, which in oxides usually puts it 0.2 to 0.7 eV under the highest, and with nitrogen can put it further. Its conduction edge passes over up to as many empty levels that are spread over fewer than ten atoms.", "run_times": ["r²SCAN and HSE06 on the channel's crystal in our DFT code (8 atoms): 44 s on 16 vCPUs (Intel Xeon).", "melt, quench and vibrations of the glass with PET-MAD, 6 runs (134 atoms): 1,139 to 3,505 s each on 4 vCPUs (AMD EPYC, Intel Xeon).", "r²SCAN relaxation of the glass in our DFT code, 6 runs (134 atoms): 157 to 312 s each on 16 vCPUs (AMD EPYC, Intel Xeon).", "levels of the glass in our DFT code, once with HSE06 and twice with dielectric-dependent PBE0, 6 runs (134 atoms): 590 to 1,061 s each on 16 vCPUs (AMD EPYC, Intel Xeon).", "melt and quench of the insulator on the channel with PET-MAD, 10 runs (268 atoms): 628 to 1,783 s each on 16 vCPUs (AMD EPYC, Intel Xeon).", "r²SCAN relaxation of the stack in our DFT code, 10 runs (268 atoms): 298 to 1,654 s each on 16 vCPUs (AMD EPYC, Intel Xeon)."]}